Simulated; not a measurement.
{"formula": "Sr2Au9Zn3", "space_group": "C222", "property": "Bader charges", "method": {"name": "r²SCAN, with Bader's analysis of the density", "program": "our DFT code", "known_error": "In our tests on over 100 crystals, our DFT code's and VASP's mean charges of an element differed by 0.01 e in the median, and by about 0.3 e at most, in perchlorates, where our DFT code's match a calculation with all the electrons."}, "notes": ["Sites are numbered by element in the order of the structure's list, and are given only where an element's atoms differ by 0.05 e or more.", "A Bader charge is not an oxidation state: in a salt it's usually smaller, and in an alloy it also counts how the atoms share the space.", "Our own script averages the atoms' charges, and gives any maximum of the density on a bond between two like atoms of a non-metal or metalloid to those atoms.", "Electrons between the atoms, as in an electride, count as an atom's unless the density has a maximum there.", "The values leave out spin–orbit coupling."], "values": {"mean_charges_e": {"Sr": 1.45, "Au": -0.5, "Zn": 0.54}, "charges_of_unlike_sites_e": {"Au1": -0.32, "Au2": -0.56, "Au3": -0.48, "Au4": -0.53, "Zn1": 0.59, "Zn2": 0.53, "Zn3": 0.5}, "mean_basin_volumes_Å3": {"Sr": 16.7, "Au": 22.0, "Zn": 13.1}}, "structure": {"cell": {"a": 5.327, "b": 10.14, "c": 10.035}, "sites": [["Sr", "4k", 0.25, 0.25, 0.2442], ["Au", "2a", 0, 0, 0], ["Au", "4k", 0.25, 0.25, 0.5476], ["Au", "4k", 0.25, 0.25, 0.9387], ["Au", "8l", 0.2471, 0.4482, 0.7407], ["Zn", "2b", 0, 0.5, 0], ["Zn", "2c", 0.5, 0, 0.5], ["Zn", "2d", 0, 0, 0.5]], "relaxed_in": "r²SCAN", "starting_structure": "a calculated one, made by putting other elements into a structure from the Materials Project or the Crystallography Open Database and relaxing it with the learned potential PET-OMat"}, "ground_state": {"method": "r²SCAN", "program": "our DFT code", "energy_above_hull_meV_per_atom": 16, "magnetic_order": "none"}, "run_times": {"this_property": ["Our DFT code, r²SCAN single point with Bader charges (14 atoms, 320 k-points): 31 s on 16 vCPUs (AMD EPYC)."]}}